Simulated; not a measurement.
{"material": "amorphous Ge₃₀Sb₁₃As₁₂Te₄₅", "nominal_atomic_percent": {"As": 12.0, "Ge": 30.0, "Sb": 13.0, "Te": 45.0}, "how_its_cells_were_made": "A learned potential (a NEP) cooled 6 melts of about 100 atoms (starting temperature 1200 K) at 0.7 to 2.1 K/ps, under 0.3 GPa, and another, PET-MAD, annealed them. VASP, in r²SCAN+rVV10 without spin, then relaxed each glass's atoms and volume at 0 K. The melts were cooled under a load, which was chosen to bring six trial glasses near their measured densities. So fast a quench leaves more disorder than a real glass has, and the composition may really crystallise or unmix.", "cell": "Number 3 of 6. One cell's values scatter about the glass's.", "atoms_in_the_cell": {"As": 12, "Ge": 29, "Sb": 12, "Te": 44}, "structure": {"method": "A learned potential's quench, last relaxed in r²SCAN+rVV10 by our DFT code.", "cubic_cell_side_angstrom": 14.473, "positions_angstrom": {"As": [[2.47, 10.15, 2.2], [3.98, 0.73, 5.61], [4.08, 12.47, 2.96], [3.9, 6.01, 3.0], [4.88, 9.63, 1.4], [3.64, 8.53, 10.21], [14.27, 5.36, 12.64], [9.09, 6.44, 2.94], [6.41, 4.28, 5.04], [11.4, 6.71, 3.88], [12.42, 3.75, 12.2], [12.24, 4.01, 9.72]], "Ge": [[4.77, 14.21, 7.77], [11.51, 9.83, 4.75], [5.6, 13.7, 11.39], [10.22, 5.44, 9.79], [3.11, 12.24, 8.46], [4.78, 7.83, 14.23], [8.21, 12.77, 14.28], [7.01, 10.46, 11.66], [5.28, 8.18, 3.43], [1.15, 8.21, 1.23], [3.15, 1.27, 9.52], [12.33, 1.19, 0.52], [8.46, 13.95, 7.35], [9.99, 1.59, 14.06], [9.32, 8.94, 8.04], [10.99, 4.7, 5.26], [13.43, 7.36, 11.27], [2.04, 8.43, 8.37], [14.14, 1.94, 12.0], [9.4, 13.84, 3.18], [8.03, 3.35, 8.31], [4.28, 3.72, 3.97], [1.41, 6.36, 2.83], [3.57, 2.46, 11.69], [8.17, 4.16, 2.12], [10.93, 12.72, 11.39], [11.89, 11.8, 8.11], [5.88, 4.48, 7.47], [1.2, 4.78, 10.63]], "Sb": [[5.78, 0.05, 3.68], [2.22, 2.76, 5.37], [12.23, 5.54, 1.58], [2.24, 10.12, 11.96], [7.39, 7.2, 5.0], [2.33, 13.18, 4.86], [9.97, 2.76, 3.64], [13.18, 13.36, 4.22], [10.43, 10.16, 1.5], [3.23, 7.15, 6.31], [12.07, 1.4, 6.62], [2.94, 13.86, 0.97]], "Te": [[9.05, 0.07, 12.01], [8.5, 9.69, 5.56], [0.37, 7.21, 4.98], [0.1, 6.59, 8.94], [9.6, 5.99, 7.19], [2.25, 7.59, 13.37], [13.25, 14.14, 12.91], [2.79, 13.42, 10.95], [9.43, 4.15, 14.15], [11.02, 1.72, 9.25], [1.67, 2.58, 13.56], [3.79, 5.03, 11.06], [4.0, 9.64, 5.18], [13.93, 9.93, 11.55], [14.13, 10.77, 4.09], [10.83, 7.65, 11.04], [9.24, 11.75, 9.06], [9.02, 7.82, 0.74], [8.07, 4.43, 10.75], [5.8, 7.07, 7.83], [0.65, 2.29, 9.51], [11.98, 9.1, 7.42], [5.64, 11.9, 13.53], [6.35, 12.62, 6.2], [4.73, 2.23, 1.93], [11.61, 13.32, 1.63], [4.98, 5.42, 0.68], [6.47, 7.88, 12.29], [10.81, 12.41, 5.62], [13.26, 3.91, 6.28], [5.05, 10.46, 9.17], [3.24, 4.03, 7.68], [7.78, 2.02, 5.28], [13.11, 8.06, 0.53], [8.11, 0.84, 1.26], [14.43, 14.38, 6.98], [6.86, 0.99, 9.06], [1.12, 0.48, 2.91], [8.1, 11.51, 2.38], [0.98, 10.68, 7.8], [9.79, 10.7, 13.06], [5.65, 1.52, 12.87], [0.15, 4.2, 2.14], [1.29, 11.63, 0.36]]}}, "density": {"method": "The volume that VASP's r²SCAN+rVV10 gave after the learned potential's quench.", "known_error": "It was about 4% under the measured density in 32 chalcogenide glasses and films.", "g_per_cm3": 5.52}, "thermal_conductivity": {"method": "Calculated by the harmonic theory of Allen and Feldman, in r²SCAN+rVV10 without spin, by our plane-wave PAW DFT code. That relaxed the cell's atoms again at its volume, to 0.003 eV/Å, and found its force constants by perturbation theory, at 300 eV and Γ. They were interpolated to 4×4×4 wavevectors. The long-ranged forces of the Born charges are left out in this cell, where the filled and empty levels at that k-point, which may be a defect's, lie within 0.5 eV, and the levels there are smeared by 0.05 eV. A mode's diffusivity sums its couplings to the others by the heat flux, and we gave that sum's delta function a Gaussian's standard deviation of 0.32 meV, which is four spacings of the lower half of the modes. The modes have Bose–Einstein statistics, and the structure is frozen at every temperature. Anharmonicity, the long free paths of sound waves, any electrons' heat and a film's interfaces are left out.", "known_error": "It usually reads low, and it failed its check on changes. For about 35 chalcogenide glasses and films at room temperature, it gave a median of about 0.75 of the measured value, and 0.6 to 1.15 for eight in ten. Most bulk selenides read about 0.7, as did Ge₂Sb₂Te₅, the best-measured film, while one laboratory's films and two Te-rich glasses mostly read high. It followed the changes among bulk Ge–Ga–Se glasses, but among like tellurides it did worse than assuming none. Other temperatures are unchecked, and many such glasses soften or crystallise below 600 K.", "cautions": ["Some of these results are doubtful; see the notes after them."], "at_300_k_w_per_m_k": 0.159, "along_x_y_and_z_at_300_k_w_per_m_k": [0.139, 0.178, 0.159], "by_temperature_w_per_m_k": {"100 K": 0.149, "150 K": 0.155, "200 K": 0.157, "250 K": 0.158, "300 K": 0.159, "400 K": 0.159, "500 K": 0.16, "600 K": 0.16}, "notes_on_the_results": {"cautions": ["In this cell, some interpolated modes away from Γ are imaginary, and are left out."]}}, "notes_on_the_results": {"remarks": ["1 of the 6 melts showed Bragg peaks at first, and ended amorphous only when cooled again, faster."]}, "run_times": ["r²SCAN+rVV10 relaxation, perturbation theory and Allen–Feldman sums in our DFT code (97 atoms): 964 s on 16 vCPUs (AMD EPYC)."]}